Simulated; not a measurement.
{"formula": "MnNi2Cu", "space_group": "I-4m2", "property": "orbital make-up of the electronic states", "method": {"name": "r²SCAN, with Löwdin's projections of the states", "program": "our DFT code", "known_error": "In our tests on 61 crystals, our DFT code and VASP agreed within 0.05 eV on a centre and 1 point on a share nine times in ten, but another choice of orbitals often changes a share by 10 to 60% of itself, and typically moves a centre by 0.1 eV, or by 0.3 for an early metal's d and 0.7 for a metal's p."}, "notes": ["Our DFT code projects the states on free atoms' orbitals, made orthogonal by Löwdin's method, and our own script averages over energy, so counts and shares are approximate.", "A shell's centre is the mean energy of the middle 80% of its filled states, over all its element's atoms, and its marks are the means around their 10% and 90% points. Its count includes its share of the bonds, so a formally empty shell has one too.", "Energies are from the Fermi level, and states are counted down to −12 eV. A shell may have gaps between its marks, so its centre is a mean and needn't be a level. Weight in a distant band can pull a mark far out, and the centre too.", "Densities of states are of both spins, and are converged to about 5%, except beside narrow peaks and in dips. Those at the Fermi level are averaged over about 0.1 eV, so beside a steep edge they take in its tail.", "The rest of the states lies in shells that aren't named, such as most elements' outer s, or in no orbital, as between the atoms. Most metals' empty p shells aren't projected on, so their neighbours' counts and shares take in part of that weight.", "The remaining notes are on the crystal's structure and ground state.", "r²SCAN can give a metal moments that are too large, or that the real one lacks, and can choose the wrong order."], "caution": "The crystal's structure or ground state is in some doubt; see the notes after the results.", "values": {"filled_shells": {"Mn 3d": {"electrons_per_atom": 5.6, "centre_eV": -2.92, "lower_mark_eV": -4.7, "upper_mark_eV": -1.0}, "Ni 3d": {"electrons_per_atom": 8.9, "centre_eV": -1.77, "lower_mark_eV": -3.8, "upper_mark_eV": -0.5}, "Cu 3d": {"electrons_per_atom": 9.7, "centre_eV": -3.18, "lower_mark_eV": -4.4, "upper_mark_eV": -1.5}}, "states_at_the_fermi_level_per_eV_per_atom": 0.83, "mean_states_per_eV_per_atom_in_ranges_from_the_fermi_level": {"−1.5 to 0 eV": 1.75, "−0.3 to 0 eV": 0.98, "0 to 0.3 eV": 0.48, "0 to 1.5 eV": 0.51}, "shares_at_the_fermi_level_percent": {"Ni 3d": 71, "Mn 3d": 11, "Cu 3d": 5, "the rest": 13}, "states_at_the_fermi_level_per_eV_per_atom_of_its_element": {"Mn 3d": 0.35, "Ni 3d": 1.19, "Cu 3d": 0.15}}, "structure": {"cell": {"a": 3.537, "c": 7.307}, "sites": [["Mn", "2a", 0, 0, 0], ["Ni", "2b", 0, 0, 0.5], ["Ni", "2c", 0, 0.5, 0.25], ["Cu", "2d", 0, 0.5, 0.75]], "relaxed_in": "r²SCAN", "starting_structure": "a calculated one from the Alexandria database"}, "ground_state": {"method": "r²SCAN", "program": "our DFT code", "energy_above_hull_meV_per_atom": 77, "magnetic_order": "ferrimagnetic"}, "notes_on_the_results": {"notes": ["Within 1.5 eV of the Fermi level the density of states, per eV and atom and averaged over about 0.1 eV, is highest (2.30) at −1.00 eV. Within 1.5 eV of the Fermi level it is lowest (0.22) at +0.50 eV.", "The remaining notes are on the crystal's structure and ground state.", "Another structure of this formula, one from Alexandria in space group P4/mmm, lies 35 meV per atom below the crystal."]}, "run_times": {"this_property": ["Our DFT code, r²SCAN single point with density of states (8 atoms, 500 k-points, 3,249-point k-mesh for the density of states, spin-polarised): 2.5 min on 16 vCPUs (Intel Xeon)."]}}